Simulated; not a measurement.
{"formula": "Fr2KLuCl6", "space_group": "Fm-3m", "property": "refractive index and optical absorption", "method": {"name": "r²SCAN+rVV10 by independent particles, moved to HSE06's gap, without excitons, local fields, phonons or spin–orbit coupling", "program": "dft", "known_error": "In our tests on 54 crystals with direct gaps over 1.2 eV, it missed the refractive index measured below the gap by 3% on average, while Abbe numbers were about a quarter too high, and absorption near the edge was often only half the measured."}, "notes": ["The onsets rest on HSE06's gap, which is too narrow in such halides, and leave out excitons, which lower a real edge and so take back part of that error. In our tests on five, that gap lay from 1.5 eV under the measured edge of absorption to 0.3 above it.", "The remaining notes are on the crystal's structure and ground state.", "Nearly all the compounds of Fr from which the hull is built are copies of like elements' compounds, so a missing competing phase is likelier than usual.", "The gap of a halide in r²SCAN+rVV10 is typically 25 to 35% too narrow, by our tests."], "structure": {"cell": {"a": 11.01}, "sites": [["Fr", "8c", 0.25, 0.25, 0.25], ["K", "4a", 0, 0, 0], ["Lu", "4b", 0.5, 0.5, 0.5], ["Cl", "24e", 0.267, 0, 0]], "relaxed_in": "r²SCAN+rVV10", "starting_structure": "a guess, made by putting other elements into another crystal's structure, with its cell estimated from like compounds, by learned potentials and a fit to DFT's volumes"}, "values": {"refractive_index_at_long_wavelengths": 1.68, "electronic_permittivity": 2.81, "refractive_index_at_589_nm": 1.7, "abbe_number": 46, "onset_of_direct_absorption_at_1_per_μm_eV": 6.56, "onset_above_band_gap_eV": 0.12, "onset_of_direct_absorption_at_10_per_μm_eV": 6.93, "direct_absorption_at_589_nm_per_μm": 0, "efficiency_of_an_ideal_solar_cell_0.5_μm_thick_by_direct_absorption_percent": 0.0}, "ground_state": {"method": "r²SCAN+rVV10", "program": "dft", "energy_above_hull_meV_per_atom": 0, "magnetic_order": "none"}, "notes_on_the_results": {"notes": ["Every transition is moved up by 0.70 eV, which makes the least direct gap 6.44 eV, as in HSE06. That is also its band gap.", "The transition across r²SCAN+rVV10's least direct gap, at Γ, is forbidden or nearly so: its Kane energy 2|p|²/m is under 0.01 eV. The first transition at that point whose mean Kane energy is 1 eV or more lies 0.10 eV higher.", "Up to 13 eV, the mean ε₂, smoothed by 0.1 eV, has 5 peaks, of which the lowest in energy and the most prominent are 4.4 at 7.5 eV, 3.2 at 9.1 eV, 4.5 at 9.8 eV and 4.5 at 10.9 eV."]}, "run_times": {"this_property": ["HSE06 single point with band energies (10 atoms, 16 k-points, bands at 2 k-points): 15 s on 16 vCPUs (Intel Xeon).", "r²SCAN+rVV10 single point with independent-particle optics, 2 runs (10 atoms, 4×4×4 k-mesh): 46 s (1 k-point for the optics, 41 empty bands) and 5.2 min (68 empty bands, k·p interpolation between the k-points) on 4 vCPUs (Intel Xeon).", "Together these used 28 vCPU-minutes."]}}